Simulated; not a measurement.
{"material": "amorphous Be₂Nd₂O₅ on GaN", "family": "amorphous insulators on GaN and silicon carbide", "design": {"channel": "GaN", "host": "Be", "guest": "Nd", "share": 0.5, "nitrogen": 0}, "what": "one periodic stack of amorphous Be₂Nd₂O₅ and GaN(0001), with two interfaces", "formula": "Be26Ga120Nd26H18N120O74", "method": "Quenched from the melt with the learned potential PET-MAD, and partly relaxed in r²SCAN (our DFT code) with the channel's inner planes held. The barriers use this stack's line-up, HSE06 edges for the channel, and dielectric-dependent PBE0 edges for the vibrating glass. The channel is two mirrored halves, whose backs are capped with hydrogen and face each other across a gap.", "check_against_measurements": {"summary": "Barriers for holes were compared with 18 photoemission values from three groups, mostly of simple oxides on GaN. A change of insulator within one group's values was 0.63 eV off, against 1.03 eV for predicting no change, but among the metal oxides alone it was hardly better than predicting no change. Barriers for electrons failed the same check (1.6 eV off, no better than no change), and oxynitrides, the interface's own dipole and the other properties are unchecked.", "properties": {"barrier for holes": {"bar": "missed, with an error in a change of 0.63 eV, where 0.5 was allowed and predicting no change gives 1.03", "least_change_taken_as_resolved": "0.65 eV"}}, "failed": {"barrier for electrons": "an error in a change of 1.63 eV, against a bar of 0.50 and 1.60 for predicting no change"}}, "known_limit": "Against 12 measured cases on GaN and SiC, ten of this method's conduction edges were within about 0.8 eV, as often high as low. MgO's was about 3 eV too low, and that of an oxide of Al and Ti 1.5 eV too high. So a change in the barrier for electrons between insulators was no better than predicting none. Where our DFT code holds a lanthanide's 4f shell in the core, it uses pslibrary's PAW files with an added f projector. That projector was set by agreement with VASP, so a repeat in VASP isn't wholly independent.", "caveats": ["The learned potential treated Nd as La. DFT has Nd with its 4f shell in the core, so the edges leave out any 4f levels.", "By our own rule, a cell is partly crystallised if its cations' strongest Bragg peak is over half a perfect crystal's. Glassy ones have 0.15 to 0.4 of it, and some lie between.", "The hybrid's gaps of these glasses can miss those of real films by about 2 eV either way. Silica's is 9.9 eV against a measured 8.9 (Afanas'ev and Stesmans, 2000), and MgO's barriers on GaN are 2.3 eV for holes and 0.1 for electrons, against a measured 1.2 and 2.8 (Supardan and colleagues, 2019)."], "quench_ps": 13.8, "partly_crystallised": false, "strongest_bragg_peak_of_the_cations": 0.162, "barriers_ev": {"electrons": 2.219, "holes": 0.489}, "r2scan_gap_at_one_k_point_ev": 2.206, "largest_force_left_ev_angstrom": 0.117, "structure_from_learned_potential": {"lattice_angstrom": [[9.567, 5.524, 0.0], [-9.567, 5.524, 0.0], [0.0, 0.0, 46.656]], "sites_fractional": [["Ga", 0.991, 0.4939, 0.5997], ["Ga", 0.1784, 0.8337, 0.6033], ["Ga", 0.003, 0.0007, 0.6013], ["Ga", 0.1631, 0.3274, 0.6004], ["Ga", 0.3302, 0.658, 0.6009], ["Ga", 0.3356, 0.166, 0.6029], ["Ga", 0.5048, 0.4983, 0.6031], ["Ga", 0.6692, 0.8317, 0.6012], ["Ga", 0.504, 0.9929, 0.5995], ["Ga", 0.6625, 0.3229, 0.5989], ["Ga", 0.8397, 0.6755, 0.6014], ["Ga", 0.8332, 0.1618, 0.5968], ["N", 0.1633, 0.661, 0.5882], ["N", 0.3393, 0.0009, 0.5882], ["N", 0.1693, 0.1639, 0.5876], ["N", 0.3343, 0.4934, 0.5887], ["N", 0.4992, 0.8236, 0.5869], ["N", 0.4997, 0.3314, 0.5879], ["N", 0.6686, 0.6662, 0.5879], ["N", 0.8348, 0.995, 0.5863], ["N", 0.6659, 0.1601, 0.5853], ["N", 0.8267, 0.5005, 0.5875], ["N", 0.0114, 0.8369, 0.5887], ["N", 0.9992, 0.3318, 0.586], ["Ga", 0.1664, 0.6666, 0.546], ["Ga", 0.3337, 0.0004, 0.5461], ["Ga", 0.1672, 0.166, 0.5458], ["Ga", 0.3339, 0.4992, 0.5461], ["Ga", 0.5002, 0.8318, 0.5453], ["Ga", 0.4992, 0.3331, 0.5459], ["Ga", 0.6667, 0.6664, 0.546], ["Ga", 0.8335, 0.9984, 0.5449], ["Ga", 0.6661, 0.1657, 0.5442], ["Ga", 0.8323, 0.5006, 0.5455], ["Ga", 0.0021, 0.834, 0.5462], ["Ga", 0.0006, 0.3338, 0.5447], ["N", 0.0, 0.5, 0.532], ["N", 0.1667, 0.8333, 0.532], ["N", 0.0, 0.0, 0.532], ["N", 0.1667, 0.3333, 0.532], ["N", 0.3333, 0.6667, 0.532], ["N", 0.3333, 0.1667, 0.532], ["N", 0.5, 0.5, 0.532], ["N", 0.6667, 0.8333, 0.532], ["N", 0.5, 0.0, 0.532], ["N", 0.6667, 0.3333, 0.532], ["N", 0.8333, 0.6667, 0.532], ["N", 0.8333, 0.1667, 0.532], ["Ga", 0.0, 0.5, 0.49], ["Ga", 0.1667, 0.8333, 0.49], ["Ga", 0.0, 0.0, 0.49], ["Ga", 0.1667, 0.3333, 0.49], ["Ga", 0.3333, 0.6667, 0.49], ["Ga", 0.3333, 0.1667, 0.49], ["Ga", 0.5, 0.5, 0.49], ["Ga", 0.6667, 0.8333, 0.49], ["Ga", 0.5, 0.0, 0.49], ["Ga", 0.6667, 0.3333, 0.49], ["Ga", 0.8333, 0.6667, 0.49], ["Ga", 0.8333, 0.1667, 0.49], ["N", 0.1667, 0.6667, 0.4763], ["N", 0.3333, 1.0, 0.4763], ["N", 0.1667, 0.1667, 0.4763], ["N", 0.3333, 0.5, 0.4763], ["N", 0.5, 0.8333, 0.4763], ["N", 0.5, 0.3333, 0.4763], ["N", 0.6667, 0.6667, 0.4763], ["N", 0.8333, 1.0, 0.4763], ["N", 0.6667, 0.1667, 0.4763], ["N", 0.8333, 0.5, 0.4763], ["N", 0.0, 0.8333, 0.4763], ["N", 1.0, 0.3333, 0.4763], ["Ga", 0.1667, 0.6667, 0.4344], ["Ga", 0.3333, 1.0, 0.4344], ["Ga", 0.1667, 0.1667, 0.4344], ["Ga", 0.3333, 0.5, 0.4344], ["Ga", 0.5, 0.8333, 0.4344], ["Ga", 0.5, 0.3333, 0.4344], ["Ga", 0.6667, 0.6667, 0.4344], ["Ga", 0.8333, 1.0, 0.4344], ["Ga", 0.6667, 0.1667, 0.4344], ["Ga", 0.8333, 0.5, 0.4344], ["Ga", 0.0, 0.8333, 0.4344], ["Ga", 1.0, 0.3333, 0.4344], ["N", 0.0, 0.5, 0.4207], ["N", 0.1667, 0.8333, 0.4207], ["N", 0.0, 0.0, 0.4207], ["N", 0.1667, 0.3333, 0.4207], ["N", 0.3333, 0.6667, 0.4207], ["N", 0.3333, 0.1667, 0.4207], ["N", 0.5, 0.5, 0.4207], ["N", 0.6667, 0.8333, 0.4207], ["N", 0.5, 0.0, 0.4207], ["N", 0.6667, 0.3333, 0.4207], ["N", 0.8333, 0.6667, 0.4207], ["N", 0.8333, 0.1667, 0.4207], ["Ga", 0.0, 0.5, 0.3787], ["Ga", 0.1667, 0.8333, 0.3787], ["Ga", 0.0, 0.0, 0.3787], ["Ga", 0.1667, 0.3333, 0.3787], ["Ga", 0.3333, 0.6667, 0.3787], ["Ga", 0.3333, 0.1667, 0.3787], ["Ga", 0.5, 0.5, 0.3787], ["Ga", 0.6667, 0.8333, 0.3787], ["Ga", 0.5, 0.0, 0.3787], ["Ga", 0.6667, 0.3333, 0.3787], ["Ga", 0.8333, 0.6667, 0.3787], ["Ga", 0.8333, 0.1667, 0.3787], ["N", 0.1667, 0.6667, 0.365], ["N", 0.3333, 1.0, 0.365], ["N", 0.1667, 0.1667, 0.365], ["N", 0.3333, 0.5, 0.365], ["N", 0.5, 0.8333, 0.365], ["N", 0.5, 0.3333, 0.365], ["N", 0.6667, 0.6667, 0.365], ["N", 0.8333, 1.0, 0.365], ["N", 0.6667, 0.1667, 0.365], ["N", 0.8333, 0.5, 0.365], ["N", 0.0, 0.8333, 0.365], ["N", 1.0, 0.3333, 0.365], ["H", 0.3333, 1.0, 0.3431], ["H", 0.1667, 0.1667, 0.3431], ["H", 0.3333, 0.5, 0.3431], ["H", 0.5, 0.8333, 0.3431], ["H", 0.6667, 0.6667, 0.3431], ["H", 0.6667, 0.1667, 0.3431], ["H", 0.8333, 0.5, 0.3431], ["H", 0.0, 0.8333, 0.3431], ["H", 1.0, 0.3333, 0.3431], ["Ga", 0.9967, 0.5015, 0.0069], ["Ga", 0.169, 0.8388, 0.0014], ["Ga", 0.9932, 0.9985, 0.999], ["Ga", 0.1668, 0.3345, 0.0078], ["Ga", 0.3348, 0.6701, 0.0013], ["Ga", 0.3335, 0.1661, 0.0011], ["Ga", 0.502, 0.5005, 0.9978], ["Ga", 0.6667, 0.8328, 0.998], ["Ga", 0.4976, 0.0014, 0.9987], ["Ga", 0.6652, 0.3273, 0.0013], ["Ga", 0.8334, 0.6735, 0.9975], ["Ga", 0.8223, 0.1584, 0.9996], ["N", 0.1643, 0.6666, 0.0146], ["N", 0.334, 0.0007, 0.0154], ["N", 0.1623, 0.1653, 0.0137], ["N", 0.3346, 0.5013, 0.0137], ["N", 0.5018, 0.836, 0.0131], ["N", 0.5002, 0.3345, 0.0135], ["N", 0.6654, 0.6658, 0.0133], ["N", 0.8299, 0.9986, 0.0144], ["N", 0.6638, 0.163, 0.0153], ["N", 0.831, 0.5039, 0.0132], ["N", 0.0004, 0.8361, 0.0131], ["N", 0.9956, 0.3313, 0.0126], ["Ga", 0.1681, 0.6686, 0.0568], ["Ga", 0.3346, 0.0002, 0.0562], ["Ga", 0.1659, 0.1636, 0.0564], ["Ga", 0.3366, 0.5023, 0.0564], ["Ga", 0.5023, 0.8356, 0.0551], ["Ga", 0.5, 0.3339, 0.0554], ["Ga", 0.6667, 0.6671, 0.0549], ["Ga", 0.8323, 0.9988, 0.0555], ["Ga", 0.6655, 0.1653, 0.0561], ["Ga", 0.8308, 0.5012, 0.0561], ["Ga", 0.9995, 0.8334, 0.0552], ["Ga", 0.9974, 0.3312, 0.0571], ["N", 0.0, 0.5, 0.0694], ["N", 0.1667, 0.8333, 0.0694], ["N", 0.0, 0.0, 0.0694], ["N", 0.1667, 0.3333, 0.0694], ["N", 0.3333, 0.6667, 0.0694], ["N", 0.3333, 0.1667, 0.0694], ["N", 0.5, 0.5, 0.0694], ["N", 0.6667, 0.8333, 0.0694], ["N", 0.5, 0.0, 0.0694], ["N", 0.6667, 0.3333, 0.0694], ["N", 0.8333, 0.6667, 0.0694], ["N", 0.8333, 0.1667, 0.0694], ["Ga", 0.0, 0.5, 0.1113], ["Ga", 0.1667, 0.8333, 0.1113], ["Ga", 0.0, 0.0, 0.1113], ["Ga", 0.1667, 0.3333, 0.1113], ["Ga", 0.3333, 0.6667, 0.1113], ["Ga", 0.3333, 0.1667, 0.1113], ["Ga", 0.5, 0.5, 0.1113], ["Ga", 0.6667, 0.8333, 0.1113], ["Ga", 0.5, 0.0, 0.1113], ["Ga", 0.6667, 0.3333, 0.1113], ["Ga", 0.8333, 0.6667, 0.1113], ["Ga", 0.8333, 0.1667, 0.1113], ["N", 0.1667, 0.6667, 0.1251], ["N", 0.3333, 1.0, 0.1251], ["N", 0.1667, 0.1667, 0.1251], ["N", 0.3333, 0.5, 0.1251], ["N", 0.5, 0.8333, 0.1251], ["N", 0.5, 0.3333, 0.1251], ["N", 0.6667, 0.6667, 0.1251], ["N", 0.8333, 1.0, 0.1251], ["N", 0.6667, 0.1667, 0.1251], ["N", 0.8333, 0.5, 0.1251], ["N", 0.0, 0.8333, 0.1251], ["N", 1.0, 0.3333, 0.1251], ["Ga", 0.1667, 0.6667, 0.167], ["Ga", 0.3333, 1.0, 0.167], ["Ga", 0.1667, 0.1667, 0.167], ["Ga", 0.3333, 0.5, 0.167], ["Ga", 0.5, 0.8333, 0.167], ["Ga", 0.5, 0.3333, 0.167], ["Ga", 0.6667, 0.6667, 0.167], ["Ga", 0.8333, 1.0, 0.167], ["Ga", 0.6667, 0.1667, 0.167], ["Ga", 0.8333, 0.5, 0.167], ["Ga", 0.0, 0.8333, 0.167], ["Ga", 1.0, 0.3333, 0.167], ["N", 0.0, 0.5, 0.1807], ["N", 0.1667, 0.8333, 0.1807], ["N", 0.0, 0.0, 0.1807], ["N", 0.1667, 0.3333, 0.1807], ["N", 0.3333, 0.6667, 0.1807], ["N", 0.3333, 0.1667, 0.1807], ["N", 0.5, 0.5, 0.1807], ["N", 0.6667, 0.8333, 0.1807], ["N", 0.5, 0.0, 0.1807], ["N", 0.6667, 0.3333, 0.1807], ["N", 0.8333, 0.6667, 0.1807], ["N", 0.8333, 0.1667, 0.1807], ["Ga", 0.0, 0.5, 0.2227], ["Ga", 0.1667, 0.8333, 0.2227], ["Ga", 0.0, 0.0, 0.2227], ["Ga", 0.1667, 0.3333, 0.2227], ["Ga", 0.3333, 0.6667, 0.2227], ["Ga", 0.3333, 0.1667, 0.2227], ["Ga", 0.5, 0.5, 0.2227], ["Ga", 0.6667, 0.8333, 0.2227], ["Ga", 0.5, 0.0, 0.2227], ["Ga", 0.6667, 0.3333, 0.2227], ["Ga", 0.8333, 0.6667, 0.2227], ["Ga", 0.8333, 0.1667, 0.2227], ["N", 0.1667, 0.6667, 0.2364], ["N", 0.3333, 1.0, 0.2364], ["N", 0.1667, 0.1667, 0.2364], ["N", 0.3333, 0.5, 0.2364], ["N", 0.5, 0.8333, 0.2364], ["N", 0.5, 0.3333, 0.2364], ["N", 0.6667, 0.6667, 0.2364], ["N", 0.8333, 1.0, 0.2364], ["N", 0.6667, 0.1667, 0.2364], ["N", 0.8333, 0.5, 0.2364], ["N", 0.0, 0.8333, 0.2364], ["N", 1.0, 0.3333, 0.2364], ["H", 0.3333, 1.0, 0.2582], ["H", 0.1667, 0.1667, 0.2582], ["H", 0.3333, 0.5, 0.2582], ["H", 0.5, 0.8333, 0.2582], ["H", 0.6667, 0.6667, 0.2582], ["H", 0.6667, 0.1667, 0.2582], ["H", 0.8333, 0.5, 0.2582], ["H", 0.0, 0.8333, 0.2582], ["H", 1.0, 0.3333, 0.2582], ["O", 0.1233, 0.9236, 0.8001], ["Nd", 0.7209, 0.4865, 0.663], ["O", 0.1095, 0.6589, 0.7944], ["O", 0.2827, 0.0022, 0.9192], ["Be", 0.7238, 0.4774, 0.7244], ["Be", 0.8941, 0.085, 0.9464], ["Nd", 0.7093, 0.4099, 0.7891], ["O", 0.1131, 0.2016, 0.8082], ["Be", 0.7341, 0.9256, 0.785], ["O", 0.1513, 0.4645, 0.8199], ["O", 0.2468, 0.0209, 0.6954], ["Nd", 0.0023, 0.9761, 0.8375], ["O", 0.087, 0.6104, 0.9335], ["Nd", 0.8276, 0.7913, 0.7339], ["O", 0.6586, 0.2782, 0.6381], ["O", 0.2477, 0.5159, 0.908], ["Nd", 0.0013, 0.5623, 0.7408], ["Be", 0.2039, 0.3545, 0.8198], ["Be", 0.9351, 0.0041, 0.8968], ["Nd", 0.8431, 0.2201, 0.8848], ["O", 0.4024, 0.8267, 0.6846], ["O", 0.6763, 0.8191, 0.959], ["O", 0.3974, 0.5421, 0.7805], ["O", 0.3083, 0.1341, 0.9633], ["O", 0.9395, 0.3943, 0.7828], ["O", 0.4555, 0.3187, 0.9045], ["O", 0.1939, 0.2509, 0.7353], ["O", 0.0117, 0.4582, 0.8847], ["Nd", 0.0868, 0.4521, 0.6722], ["Be", 0.6138, 0.2616, 0.7243], ["O", 0.352, 0.3956, 0.831], ["O", 0.294, 0.4436, 0.6953], ["O", 0.98, 0.0127, 0.6412], ["O", 0.1173, 0.2936, 0.6388], ["O", 0.2303, 0.8417, 0.6421], ["O", 0.9547, 0.992, 0.9604], ["O", 0.8268, 0.3071, 0.6812], ["Be", 0.7652, 0.703, 0.8182], ["O", 0.0521, 0.8091, 0.7359], ["O", 0.0842, 0.0188, 0.8868], ["O", 0.9798, 0.1875, 0.6829], ["O", 0.5807, 0.3634, 0.7052], ["Nd", 0.2345, 0.1926, 0.9205], ["O", 0.3255, 0.658, 0.6409], ["Be", 0.5413, 0.0349, 0.7928], ["O", 0.8634, 0.0264, 0.8674], ["Nd", 0.4537, 0.4528, 0.7434], ["Be", 0.6204, 0.2, 0.8385], ["Be", 0.2888, 0.7529, 0.7072], ["O", 0.6978, 0.5584, 0.7499], ["Nd", 0.6584, 0.4522, 0.9331], ["O", 0.6929, 0.3125, 0.9635], ["O", 0.8574, 0.7183, 0.6409], ["Nd", 0.34, 0.1484, 0.8086], ["Nd", 0.4777, 0.6727, 0.9282], ["O", 0.3837, 0.9657, 0.7874], ["O", 0.82, 0.149, 0.6373], ["O", 0.6621, 0.1817, 0.9146], ["Nd", 0.2587, 0.6179, 0.8642], ["Nd", 0.5407, 0.429, 0.8611], ["O", 0.8873, 0.6713, 0.8065], ["O", 0.4577, 0.2785, 0.7708], ["O", 0.8428, 0.8442, 0.9118], ["O", 0.934, 0.452, 0.6375], ["Be", 0.4583, 0.5464, 0.8126], ["O", 0.7504, 0.3602, 0.7402], ["Nd", 0.5899, 0.9341, 0.728], ["Be", 0.3351, 0.0102, 0.9516], ["Nd", 0.6377, 0.8497, 0.8542], ["Be", 0.105, 0.5129, 0.9126], ["Be", 0.8316, 0.1712, 0.6856], ["O", 0.8395, 0.6955, 0.9582], ["O", 0.5178, 0.1032, 0.7227], ["O", 0.3185, 0.6729, 0.9628], ["O", 0.6925, 0.0287, 0.6843], ["O", 0.9605, 0.1364, 0.917], ["O", 0.8176, 0.7479, 0.8542], ["Nd", 0.0526, 0.8016, 0.916], ["Be", 0.0453, 0.7614, 0.7984], ["O", 0.8186, 0.9924, 0.7566], ["O", 0.5976, 0.639, 0.8889], ["O", 0.4428, 0.6798, 0.8292], ["O", 0.6947, 0.8549, 0.6421], ["O", 0.1385, 0.6558, 0.6976], ["Nd", 0.2748, 0.9882, 0.7455], ["Be", 0.3531, 0.8086, 0.651], ["O", 0.614, 0.5647, 0.8159], ["O", 0.4965, 0.495, 0.9587], ["O", 0.4954, 0.0342, 0.9598], ["O", 0.8493, 0.5861, 0.7044], ["Be", 0.9672, 0.1528, 0.6486], ["O", 0.4586, 0.8117, 0.8876], ["Nd", 0.0555, 0.8032, 0.6792], ["O", 0.5977, 0.9336, 0.7854], ["Be", 0.8065, 0.2918, 0.6475], ["O", 0.7992, 0.137, 0.9607], ["O", 0.1411, 0.7521, 0.8717], ["O", 0.5765, 0.7144, 0.7202], ["Be", 0.6595, 0.162, 0.9486], ["O", 0.3419, 0.1725, 0.6425], ["O", 0.8146, 0.5949, 0.8969], ["Be", 0.2062, 0.7046, 0.953], ["Nd", 0.2046, 0.1959, 0.6772], ["Nd", 0.4982, 0.6594, 0.6727], ["O", 0.2068, 0.8428, 0.9627], ["Nd", 0.0062, 0.2279, 0.7664], ["Be", 0.6761, 0.9897, 0.651], ["Nd", 0.458, 0.0323, 0.8888], ["O", 0.4574, 0.1758, 0.85], ["O", 0.5191, 0.9583, 0.6385], ["O", 0.8688, 0.8517, 0.6871], ["Be", 0.8454, 0.862, 0.6539], ["Be", 0.1872, 0.3703, 0.7202], ["Be", 0.8188, 0.8283, 0.947], ["Nd", 0.3551, 0.7253, 0.7872], ["Be", 0.766, 0.7107, 0.8887], ["O", 0.7791, 0.8578, 0.8081], ["Be", 0.0586, 0.4982, 0.8012], ["Nd", 0.4678, 0.093, 0.6712], ["O", 0.3287, 0.7938, 0.7385], ["Nd", 0.9226, 0.5859, 0.8556], ["O", 0.6102, 0.1809, 0.8047], ["O", 0.5338, 0.5124, 0.6426], ["O", 0.0816, 0.4103, 0.7295], ["O", 0.7269, 0.3682, 0.8452], ["O", 0.6436, 0.0839, 0.8553]]}, "structure_after_r2scan": {"lattice_angstrom": [[9.567, 5.524, 0.0], [-9.567, 5.524, 0.0], [0.0, 0.0, 46.656]], "sites_fractional": [["Ga", 0.9922, 0.4949, 0.6005], ["Ga", 0.1776, 0.8347, 0.604], ["Ga", 0.0027, 0.0011, 0.6019], ["Ga", 0.1637, 0.3281, 0.6013], ["Ga", 0.3304, 0.6595, 0.6014], ["Ga", 0.3356, 0.1672, 0.604], ["Ga", 0.5061, 0.4999, 0.6037], ["Ga", 0.669, 0.8327, 0.6021], ["Ga", 0.5037, 0.9944, 0.6004], ["Ga", 0.663, 0.3235, 0.6002], ["Ga", 0.8398, 0.6751, 0.6023], ["Ga", 0.8337, 0.1632, 0.5978], ["N", 0.1639, 0.6624, 0.5884], ["N", 0.3391, 0.0019, 0.5886], ["N", 0.1695, 0.1645, 0.588], ["N", 0.3351, 0.4946, 0.5891], ["N", 0.4995, 0.8254, 0.5874], ["N", 0.5003, 0.3322, 0.5885], ["N", 0.6697, 0.668, 0.5883], ["N", 0.8345, 0.996, 0.5867], ["N", 0.6665, 0.1614, 0.5859], ["N", 0.8271, 0.5005, 0.5879], ["N", 0.0106, 0.8371, 0.589], ["N", 0.0001, 0.3325, 0.5864], ["Ga", 0.1663, 0.6667, 0.5463], ["Ga", 0.3337, 0.0006, 0.5465], ["Ga", 0.1673, 0.1662, 0.5462], ["Ga", 0.3339, 0.4992, 0.5465], ["Ga", 0.5003, 0.8322, 0.5458], ["Ga", 0.4993, 0.3332, 0.5464], ["Ga", 0.6669, 0.6668, 0.5464], ["Ga", 0.8333, 0.9986, 0.5453], ["Ga", 0.6661, 0.1659, 0.5448], ["Ga", 0.8321, 0.5006, 0.546], ["Ga", 0.0021, 0.8341, 0.5466], ["Ga", 0.0007, 0.3338, 0.5452], ["N", 0.0, 0.5, 0.532], ["N", 0.1667, 0.8333, 0.532], ["N", 0.0, 0.0, 0.532], ["N", 0.1667, 0.3333, 0.532], ["N", 0.3333, 0.6667, 0.532], ["N", 0.3333, 0.1667, 0.532], ["N", 0.5, 0.5, 0.532], ["N", 0.6667, 0.8333, 0.532], ["N", 0.5, 0.0, 0.532], ["N", 0.6667, 0.3333, 0.532], ["N", 0.8333, 0.6667, 0.532], ["N", 0.8333, 0.1667, 0.532], ["Ga", 0.0, 0.5, 0.49], ["Ga", 0.1667, 0.8333, 0.49], ["Ga", 0.0, 0.0, 0.49], ["Ga", 0.1667, 0.3333, 0.49], ["Ga", 0.3333, 0.6667, 0.49], ["Ga", 0.3333, 0.1667, 0.49], ["Ga", 0.5, 0.5, 0.49], ["Ga", 0.6667, 0.8333, 0.49], ["Ga", 0.5, 0.0, 0.49], ["Ga", 0.6667, 0.3333, 0.49], ["Ga", 0.8333, 0.6667, 0.49], ["Ga", 0.8333, 0.1667, 0.49], ["N", 0.1667, 0.6667, 0.4763], ["N", 0.3333, 1.0, 0.4763], ["N", 0.1667, 0.1667, 0.4763], ["N", 0.3333, 0.5, 0.4763], ["N", 0.5, 0.8333, 0.4763], ["N", 0.5, 0.3333, 0.4763], ["N", 0.6667, 0.6667, 0.4763], ["N", 0.8333, 1.0, 0.4763], ["N", 0.6667, 0.1667, 0.4763], ["N", 0.8333, 0.5, 0.4763], ["N", 0.0, 0.8333, 0.4763], ["N", 1.0, 0.3333, 0.4763], ["Ga", 0.1667, 0.6667, 0.4344], ["Ga", 0.3333, 1.0, 0.4344], ["Ga", 0.1667, 0.1667, 0.4344], ["Ga", 0.3333, 0.5, 0.4344], ["Ga", 0.5, 0.8333, 0.4344], ["Ga", 0.5, 0.3333, 0.4344], ["Ga", 0.6667, 0.6667, 0.4344], ["Ga", 0.8333, 1.0, 0.4344], ["Ga", 0.6667, 0.1667, 0.4344], ["Ga", 0.8333, 0.5, 0.4344], ["Ga", 0.0, 0.8333, 0.4344], ["Ga", 1.0, 0.3333, 0.4344], ["N", 0.0, 0.5, 0.4207], ["N", 0.1667, 0.8333, 0.4207], ["N", 0.0, 0.0, 0.4207], ["N", 0.1667, 0.3333, 0.4207], ["N", 0.3333, 0.6667, 0.4207], ["N", 0.3333, 0.1667, 0.4207], ["N", 0.5, 0.5, 0.4207], ["N", 0.6667, 0.8333, 0.4207], ["N", 0.5, 0.0, 0.4207], ["N", 0.6667, 0.3333, 0.4207], ["N", 0.8333, 0.6667, 0.4207], ["N", 0.8333, 0.1667, 0.4207], ["Ga", 0.0, 0.5, 0.3787], ["Ga", 0.1667, 0.8333, 0.3787], ["Ga", 0.0, 0.0, 0.3787], ["Ga", 0.1667, 0.3333, 0.3787], ["Ga", 0.3333, 0.6667, 0.3787], ["Ga", 0.3333, 0.1667, 0.3787], ["Ga", 0.5, 0.5, 0.3787], ["Ga", 0.6667, 0.8333, 0.3787], ["Ga", 0.5, 0.0, 0.3787], ["Ga", 0.6667, 0.3333, 0.3787], ["Ga", 0.8333, 0.6667, 0.3787], ["Ga", 0.8333, 0.1667, 0.3787], ["N", 0.1667, 0.6667, 0.365], ["N", 0.3333, 1.0, 0.365], ["N", 0.1667, 0.1667, 0.365], ["N", 0.3333, 0.5, 0.365], ["N", 0.5, 0.8333, 0.365], ["N", 0.5, 0.3333, 0.365], ["N", 0.6667, 0.6667, 0.365], ["N", 0.8333, 1.0, 0.365], ["N", 0.6667, 0.1667, 0.365], ["N", 0.8333, 0.5, 0.365], ["N", 0.0, 0.8333, 0.365], ["N", 1.0, 0.3333, 0.365], ["H", 0.3333, 1.0, 0.3431], ["H", 0.1667, 0.1667, 0.3431], ["H", 0.3333, 0.5, 0.3431], ["H", 0.5, 0.8333, 0.3431], ["H", 0.6667, 0.6667, 0.3431], ["H", 0.6667, 0.1667, 0.3431], ["H", 0.8333, 0.5, 0.3431], ["H", 0.0, 0.8333, 0.3431], ["H", 1.0, 0.3333, 0.3431], ["Ga", 0.9972, 0.5035, 0.0056], ["Ga", 0.1692, 0.841, 0.0002], ["Ga", 0.9929, 0.0005, 0.9984], ["Ga", 0.1678, 0.3369, 0.0072], ["Ga", 0.3352, 0.6726, 0.0001], ["Ga", 0.3326, 0.1678, 0.9998], ["Ga", 0.5026, 0.5037, 0.9971], ["Ga", 0.6661, 0.834, 0.9965], ["Ga", 0.4979, 0.0046, 0.998], ["Ga", 0.6652, 0.3303, 0.0001], ["Ga", 0.8335, 0.6757, 0.9967], ["Ga", 0.8227, 0.1598, 0.999], ["N", 0.1649, 0.6689, 0.0141], ["N", 0.3339, 0.0029, 0.0148], ["N", 0.1622, 0.167, 0.0135], ["N", 0.3352, 0.5042, 0.0134], ["N", 0.5021, 0.8385, 0.0125], ["N", 0.4994, 0.3361, 0.0129], ["N", 0.6661, 0.6684, 0.013], ["N", 0.829, 0.9994, 0.014], ["N", 0.6647, 0.1664, 0.0147], ["N", 0.8316, 0.5058, 0.0128], ["N", 0.0009, 0.838, 0.0127], ["N", 0.9962, 0.3335, 0.0125], ["Ga", 0.1681, 0.6688, 0.0562], ["Ga", 0.3345, 0.0004, 0.0557], ["Ga", 0.1659, 0.1638, 0.056], ["Ga", 0.3367, 0.5028, 0.056], ["Ga", 0.5026, 0.8361, 0.0545], ["Ga", 0.4999, 0.334, 0.0548], ["Ga", 0.6669, 0.6677, 0.0544], ["Ga", 0.8318, 0.9987, 0.0551], ["Ga", 0.6654, 0.1657, 0.0556], ["Ga", 0.8308, 0.5014, 0.0556], ["Ga", 0.9996, 0.8336, 0.0547], ["Ga", 0.9973, 0.3315, 0.0566], ["N", 0.0, 0.5, 0.0694], ["N", 0.1667, 0.8333, 0.0694], ["N", 0.0, 0.0, 0.0694], ["N", 0.1667, 0.3333, 0.0694], ["N", 0.3333, 0.6667, 0.0694], ["N", 0.3333, 0.1667, 0.0694], ["N", 0.5, 0.5, 0.0694], ["N", 0.6667, 0.8333, 0.0694], ["N", 0.5, 0.0, 0.0694], ["N", 0.6667, 0.3333, 0.0694], ["N", 0.8333, 0.6667, 0.0694], ["N", 0.8333, 0.1667, 0.0694], ["Ga", 0.0, 0.5, 0.1113], ["Ga", 0.1667, 0.8333, 0.1113], ["Ga", 0.0, 0.0, 0.1113], ["Ga", 0.1667, 0.3333, 0.1113], ["Ga", 0.3333, 0.6667, 0.1113], ["Ga", 0.3333, 0.1667, 0.1113], ["Ga", 0.5, 0.5, 0.1113], ["Ga", 0.6667, 0.8333, 0.1113], ["Ga", 0.5, 0.0, 0.1113], ["Ga", 0.6667, 0.3333, 0.1113], ["Ga", 0.8333, 0.6667, 0.1113], ["Ga", 0.8333, 0.1667, 0.1113], ["N", 0.1667, 0.6667, 0.1251], ["N", 0.3333, 1.0, 0.1251], ["N", 0.1667, 0.1667, 0.1251], ["N", 0.3333, 0.5, 0.1251], ["N", 0.5, 0.8333, 0.1251], ["N", 0.5, 0.3333, 0.1251], ["N", 0.6667, 0.6667, 0.1251], ["N", 0.8333, 1.0, 0.1251], ["N", 0.6667, 0.1667, 0.1251], ["N", 0.8333, 0.5, 0.1251], ["N", 0.0, 0.8333, 0.1251], ["N", 1.0, 0.3333, 0.1251], ["Ga", 0.1667, 0.6667, 0.167], ["Ga", 0.3333, 1.0, 0.167], ["Ga", 0.1667, 0.1667, 0.167], ["Ga", 0.3333, 0.5, 0.167], ["Ga", 0.5, 0.8333, 0.167], ["Ga", 0.5, 0.3333, 0.167], ["Ga", 0.6667, 0.6667, 0.167], ["Ga", 0.8333, 1.0, 0.167], ["Ga", 0.6667, 0.1667, 0.167], ["Ga", 0.8333, 0.5, 0.167], ["Ga", 0.0, 0.8333, 0.167], ["Ga", 1.0, 0.3333, 0.167], ["N", 0.0, 0.5, 0.1807], ["N", 0.1667, 0.8333, 0.1807], ["N", 0.0, 0.0, 0.1807], ["N", 0.1667, 0.3333, 0.1807], ["N", 0.3333, 0.6667, 0.1807], ["N", 0.3333, 0.1667, 0.1807], ["N", 0.5, 0.5, 0.1807], ["N", 0.6667, 0.8333, 0.1807], ["N", 0.5, 0.0, 0.1807], ["N", 0.6667, 0.3333, 0.1807], ["N", 0.8333, 0.6667, 0.1807], ["N", 0.8333, 0.1667, 0.1807], ["Ga", 0.0, 0.5, 0.2227], ["Ga", 0.1667, 0.8333, 0.2227], ["Ga", 0.0, 0.0, 0.2227], ["Ga", 0.1667, 0.3333, 0.2227], ["Ga", 0.3333, 0.6667, 0.2227], ["Ga", 0.3333, 0.1667, 0.2227], ["Ga", 0.5, 0.5, 0.2227], ["Ga", 0.6667, 0.8333, 0.2227], ["Ga", 0.5, 0.0, 0.2227], ["Ga", 0.6667, 0.3333, 0.2227], ["Ga", 0.8333, 0.6667, 0.2227], ["Ga", 0.8333, 0.1667, 0.2227], ["N", 0.1667, 0.6667, 0.2364], ["N", 0.3333, 1.0, 0.2364], ["N", 0.1667, 0.1667, 0.2364], ["N", 0.3333, 0.5, 0.2364], ["N", 0.5, 0.8333, 0.2364], ["N", 0.5, 0.3333, 0.2364], ["N", 0.6667, 0.6667, 0.2364], ["N", 0.8333, 1.0, 0.2364], ["N", 0.6667, 0.1667, 0.2364], ["N", 0.8333, 0.5, 0.2364], ["N", 0.0, 0.8333, 0.2364], ["N", 1.0, 0.3333, 0.2364], ["H", 0.3333, 1.0, 0.2582], ["H", 0.1667, 0.1667, 0.2582], ["H", 0.3333, 0.5, 0.2582], ["H", 0.5, 0.8333, 0.2582], ["H", 0.6667, 0.6667, 0.2582], ["H", 0.6667, 0.1667, 0.2582], ["H", 0.8333, 0.5, 0.2582], ["H", 0.0, 0.8333, 0.2582], ["H", 1.0, 0.3333, 0.2582], ["O", 0.1203, 0.9327, 0.7984], ["Nd", 0.7163, 0.4859, 0.6641], ["O", 0.1053, 0.667, 0.7902], ["O", 0.2863, 0.0042, 0.9177], ["Be", 0.7144, 0.4786, 0.7248], ["Be", 0.8993, 0.0929, 0.9457], ["Nd", 0.701, 0.4194, 0.7894], ["O", 0.1048, 0.2155, 0.8084], ["Be", 0.7291, 0.9306, 0.7844], ["O", 0.1568, 0.4885, 0.8192], ["O", 0.238, 0.0179, 0.6957], ["Nd", 0.997, 0.9889, 0.8356], ["O", 0.0865, 0.615, 0.9317], ["Nd", 0.8204, 0.7913, 0.7333], ["O", 0.6598, 0.2817, 0.6397], ["O", 0.2489, 0.5253, 0.9063], ["Nd", 0.9882, 0.554, 0.7398], ["Be", 0.202, 0.3698, 0.8197], ["Be", 0.9406, 0.0109, 0.8955], ["Nd", 0.8463, 0.2221, 0.8846], ["O", 0.3981, 0.828, 0.6852], ["O", 0.6736, 0.8205, 0.9575], ["O", 0.4038, 0.5617, 0.7804], ["O", 0.3007, 0.1331, 0.9622], ["O", 0.9408, 0.3978, 0.7815], ["O", 0.4585, 0.3358, 0.9046], ["O", 0.1973, 0.2587, 0.7363], ["O", 0.0089, 0.4595, 0.8825], ["Nd", 0.0828, 0.4459, 0.6736], ["Be", 0.6019, 0.2611, 0.7257], ["O", 0.3493, 0.412, 0.8318], ["O", 0.2931, 0.4445, 0.6952], ["O", 0.9787, 0.0123, 0.6416], ["O", 0.1186, 0.2941, 0.6397], ["O", 0.2255, 0.8424, 0.643], ["O", 0.9524, 0.9945, 0.96], ["O", 0.8344, 0.3122, 0.6823], ["Be", 0.7655, 0.7118, 0.8191], ["O", 0.0409, 0.8021, 0.7354], ["O", 0.088, 0.0255, 0.884], ["O", 0.981, 0.1864, 0.6835], ["O", 0.5727, 0.3635, 0.7053], ["Nd", 0.2363, 0.1874, 0.9181], ["O", 0.3233, 0.6595, 0.6413], ["Be", 0.5389, 0.0403, 0.7915], ["O", 0.8634, 0.0329, 0.8676], ["Nd", 0.4506, 0.4604, 0.7447], ["Be", 0.6178, 0.2086, 0.8381], ["Be", 0.2825, 0.7491, 0.7076], ["O", 0.6923, 0.5641, 0.7499], ["Nd", 0.6575, 0.4647, 0.9324], ["O", 0.6907, 0.3206, 0.962], ["O", 0.8562, 0.7143, 0.6418], ["Nd", 0.3454, 0.1435, 0.8083], ["Nd", 0.4722, 0.6717, 0.9266], ["O", 0.3792, 0.9696, 0.7875], ["O", 0.8214, 0.1517, 0.6382], ["O", 0.6662, 0.1829, 0.9142], ["Nd", 0.2587, 0.6313, 0.8638], ["Nd", 0.5333, 0.4315, 0.8597], ["O", 0.8855, 0.6756, 0.807], ["O", 0.461, 0.2979, 0.7733], ["O", 0.8527, 0.8514, 0.9113], ["O", 0.9368, 0.4538, 0.6383], ["Be", 0.459, 0.563, 0.8131], ["O", 0.7404, 0.3638, 0.7412], ["Nd", 0.5793, 0.9286, 0.7278], ["Be", 0.3334, 0.0126, 0.9504], ["Nd", 0.6398, 0.8481, 0.8559], ["Be", 0.103, 0.5171, 0.9104], ["Be", 0.8328, 0.1727, 0.6867], ["O", 0.8367, 0.6971, 0.9576], ["O", 0.5081, 0.1017, 0.7232], ["O", 0.318, 0.6756, 0.9617], ["O", 0.6904, 0.0342, 0.6854], ["O", 0.9697, 0.145, 0.9165], ["O", 0.8219, 0.7589, 0.8541], ["Nd", 0.0565, 0.8063, 0.9139], ["Be", 0.0411, 0.7679, 0.7969], ["O", 0.8163, 0.9931, 0.7557], ["O", 0.6021, 0.6496, 0.8885], ["O", 0.4442, 0.6982, 0.8297], ["O", 0.6909, 0.8549, 0.6431], ["O", 0.1327, 0.6514, 0.6976], ["Nd", 0.2627, 0.972, 0.7454], ["Be", 0.3461, 0.8071, 0.6521], ["O", 0.6132, 0.5783, 0.8171], ["O", 0.4982, 0.5046, 0.9582], ["O", 0.4955, 0.0421, 0.9595], ["O", 0.8409, 0.5849, 0.7044], ["Be", 0.9682, 0.1531, 0.6494], ["O", 0.461, 0.8206, 0.8885], ["Nd", 0.0491, 0.799, 0.6807], ["O", 0.5912, 0.9374, 0.7823], ["Be", 0.8089, 0.296, 0.6488], ["O", 0.8029, 0.1441, 0.9601], ["O", 0.138, 0.7532, 0.8709], ["O", 0.5757, 0.7163, 0.7183], ["Be", 0.6608, 0.1699, 0.9478], ["O", 0.3408, 0.175, 0.6435], ["O", 0.8155, 0.6009, 0.8965], ["Be", 0.2051, 0.707, 0.9515], ["Nd", 0.2029, 0.1966, 0.6786], ["Nd", 0.49, 0.6558, 0.6725], ["O", 0.2052, 0.8452, 0.9615], ["Nd", 0.002, 0.2287, 0.7654], ["Be", 0.6727, 0.9914, 0.6525], ["Nd", 0.4699, 0.0394, 0.8886], ["O", 0.4547, 0.1797, 0.8507], ["O", 0.5173, 0.9636, 0.6395], ["O", 0.8714, 0.8543, 0.6875], ["Be", 0.8441, 0.8623, 0.6548], ["Be", 0.1872, 0.3737, 0.7205], ["Be", 0.8197, 0.8325, 0.946], ["Nd", 0.3489, 0.7329, 0.7883], ["Be", 0.7707, 0.7176, 0.8883], ["O", 0.776, 0.8691, 0.8089], ["Be", 0.0582, 0.5086, 0.7992], ["Nd", 0.4592, 0.0892, 0.6725], ["O", 0.3252, 0.794, 0.7388], ["Nd", 0.9149, 0.5892, 0.8551], ["O", 0.602, 0.1855, 0.8041], ["O", 0.5376, 0.5171, 0.6432], ["O", 0.0745, 0.407, 0.7281], ["O", 0.7158, 0.3818, 0.8426], ["O", 0.65, 0.098, 0.8547]]}, "definitions": "The barrier for holes is the channel's valence edge less the insulator's, and that for electrons is the insulator's conduction edge less the channel's. By our own rule, the glass's valence edge passes over one filled level for every 20 anions, which in oxides usually puts it 0.2 to 0.7 eV under the highest, and with nitrogen can put it further. Its conduction edge passes over up to as many empty levels that are spread over fewer than ten atoms.", "run_times": ["r²SCAN and HSE06 on the channel's crystal in our DFT code (4 atoms): 11 s on 16 vCPUs (Intel Xeon).", "melt, quench and vibrations of the glass with PET-MAD, 6 runs (117 atoms): 1,978 to 2,668 s each on 4 vCPUs (AMD EPYC).", "r²SCAN relaxation of the glass in our DFT code, 6 runs (117 atoms): 189 to 383 s each on 16 vCPUs (AMD EPYC, Intel Xeon).", "levels of the glass in our DFT code, once with HSE06 and twice with dielectric-dependent PBE0, 6 runs (117 atoms): 188 to 441 s each on 16 vCPUs (AMD EPYC, Intel Xeon).", "melt and quench of the insulator on the channel with PET-MAD, 10 runs (294 atoms): 1,024 to 3,046 s each on 16 vCPUs (AMD EPYC).", "r²SCAN relaxation of the stack in our DFT code, 10 runs (384 atoms): 385 to 905 s each on 16 vCPUs (AMD EPYC, Intel Xeon)."]}